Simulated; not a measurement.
{"formula": "CeCo2As2", "space_group": "I4/mmm", "property": "optical response and colour of a metal", "method": {"name": "r²SCAN", "program": "dft", "known_error": "In our tests on 21 metals, its reflectance near 633 nm missed the measured one by 4 percentage points in the median, but by 19 to 28 in copper, TiN and AuAl₂, and in an earlier test by 38 in VN."}, "notes": ["The spectrum is that of independent particles, without local fields or spin–orbit coupling. The free electrons' damping isn't calculated, but taken as 0.1 eV. The transitions between bands are smeared by 0.1 eV, and their lifetimes, which would smooth peaks and dips, are left out.", "A reflectance is a flat surface's at normal incidence, and the colour is that of its mirror reflection in daylight. They and ε are means over polarisations. The film is free-standing and has that mean ε, and the sunlight is AM1.5G. The sphere is far smaller than the wavelength, and a value for a range is a mean over photon energy.", "These are the figures of the magnetic order that is given, and can change much with that order. The plasma energy and colour can be far off if the moments are false. Correlation, which makes the electrons of a narrow f band heavier, is left out, so the real plasma energies are probably lower. r²SCAN misplaces the f levels of Ce, so the transitions from or to them are unreliable.", "The lowest plasmon is taken as the first energy at which ε₁ rises through zero with an ε₂ under 2, or under 5 if that zero is sharp. The strongest peak of energy loss can lie far higher. Over 8 eV ε₁ often grazes zero, so the plasmon can be many eV wide, and another zero could have counted. Its energy hasn't been tested against measurement.", "The remaining notes are on the crystal's structure and ground state.", "A real form can lie above another if it is made at high pressure or temperature. DFT can also misrank two forms, as r²SCAN puts rutile above anatase, and hcp Co above bcc.", "r²SCAN leaves the 4f electron of trivalent Ce at the Fermi level, which can make an insulator a metal. A partly filled 4f shell has several states in r²SCAN, and a calculation can end in one that is up to 0.1 eV per atom above the lowest. r²SCAN puts the magnetic metals Cr, Fe and Co too low in energy beside many of their compounds, so one that has been made can seem unstable, most of all where that element is among its competing phases.", "r²SCAN can give a metal moments that are too large, or that the real one lacks, and can choose the wrong order."], "caution": "The crystal's structure or ground state is in some doubt; see the notes after the results.", "structure": {"cell": {"a": 4.065, "c": 10.032}, "sites": [["Ce", "2a", 0, 0, 0], ["Co", "4d", 0, 0.5, 0.25], ["As", "4e", 0, 0, 0.3641]], "relaxed_in": "r²SCAN", "starting_structure": "a calculated one from the Materials Project"}, "values": {"unscreened_plasma_energy_of_free_electrons_eV": 2.96, "polarisation_of_plasmon_and_onset": "none, as they are those of the mean ε", "lowest_plasmon_eV": 17.23, "interband_onset_eV": null, "reflectance_percent": {"450 nm": 42, "550 nm": 50, "633 nm": 52, "650 nm": 53}, "permittivity_at_633_nm": {"ε1": 0.88, "ε2": 18}, "interband_ε2": {"0.5 eV": 49, "0.75 eV": 44, "1 eV": 32, "1.25 eV": 27, "1.5 eV": 23, "2 eV": 17, "3 eV": 10, "5 eV": 11}, "colour_CIELAB": {"L*": 76, "a*": -2, "b*": 7, "C*": 8}, "sunlight_absorbed_by_an_opaque_piece_percent": 47, "daylight_through_a_10_nm_film_percent": 28, "width_of_hyperbolic_range_eV": 0.0, "absorption_of_a_small_sphere_in_water_um2_per_um3": {"400 to 700 nm": 18, "700 to 1350 nm": 4.9}, "mean_interband_ε2_from_800_to_2500_nm": 34}, "ground_state": {"method": "r²SCAN", "program": "dft", "energy_above_hull_meV_per_atom": 41, "magnetic_order": "ferrimagnetic", "kind_of_order_is_decided_in_this_method": false}, "notes_on_the_results": {"notes": ["The free electrons' plasma energy is 2.96 eV (2.9 across c and 3.0 along c). The mean ε₁ first rises through zero at 0.34 eV, but with an ε₂ of 43 that is too damped to count as a plasmon. The lowest zero that is sharp, or has little loss, is the plasmon at 17.23 eV.", "Up to 8 eV, the mean ε₂ of the transitions between bands has local peaks of 50 at 0.6 eV and 12 at 5.2 eV. It is already over 1 at 0.3 eV, the lowest energy that is looked at, so no onset is given. A clear window, in which it stays under 1 just above the plasmon, is looked for only where the plasmon lies under 5 eV.", "At 633 nm, by axis, ε is 2.5 + 21i across c and −2.4 + 12i along c. Depending on the polarisation, it reflects 53% across c and 49% along c, a contrast of 3 points by the unrounded values.", "The absorption of a small sphere of it in water has no strong, clear peak between 0.5 and 5 eV. The sphere's plasmon needs ε₁ near −3.5 and a small ε₂.", "From 0.59 eV to 2.05 eV, ε₁ is negative for one polarisation and positive for another, and that is the widest of several such stretches. But to count as hyperbolic it has to be larger in size than ε₂ in both, and no such range is 0.05 eV wide. Within that stretch it comes nearest at 1.57 eV, where ε is 11 + 24i across c and −11 + 23i along c.", "The remaining notes are on the crystal's structure and ground state.", "Another structure of this formula, one built by analogy with a form of ThCo₂As₂, in space group P4/nmm, lies 18 meV per atom below the crystal.", "The magnetic order is undecided, since the lowest states are too close to rank with confidence."]}, "run_times": {"this_property": ["r²SCAN single point with independent-particle optics (5 atoms, 1,152 k-points, 48 empty bands, spin-polarised): 27 min on 4 vCPUs (AMD EPYC)."]}}